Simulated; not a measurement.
{"formula": "CoTi6N3", "space_group": "P2_1/m", "property": "magnetic ground state among collinear orders", "method": {"name": "r²SCAN", "program": "dft", "known_error": "On metals of V to Ni other than oxides and halides in our tests, it told rightly whether a magnet has a net moment or is an antiferromagnet in 82 of 96, made strong magnets' net moments 14% too large on average, and gave moments to 13 of 22 that have no magnetic order. Its competing phases and elements may have used any of our builds. Put on one zero, their energies agreed within 0.13 meV per atom in nine of ten, but about one magnetic run in fifty ended in another state."}, "notes": ["The moments are spins alone, and a site's is that within a sphere whose radius is about 0.4 of its atom's shortest bond.", "A label such as Ti2 counts that element's sites, in the structure's order.", "Plain r²SCAN's moments in the antiferromagnetic metals that we tested were about right where the measured ones are large, but 1 to 2 μB too high where those are about 2 μB or less. Plain r²SCAN also gives moments, small or large, to many metals that have no magnetic order."], "caution": "Some of these results are doubtful; see the notes after them.", "structure": {"cell": {"a": 9.007, "b": 2.991, "c": 9.478, "beta": 110.4}, "sites": [["Co", "2e", 0.1261, 0.25, 0.3876], ["Ti", "2e", 0.0345, 0.25, 0.8679], ["Ti", "2e", 0.268, 0.25, 0.1631], ["Ti", "2e", 0.4317, 0.25, 0.7215], ["Ti", "2e", 0.6468, 0.25, 0.5608], ["Ti", "2e", 0.6585, 0.25, 0.0612], ["Ti", "2e", 0.8662, 0.25, 0.3718], ["N", "2e", 0.2298, 0.25, 0.7833], ["N", "2e", 0.4637, 0.25, 0.3574], ["N", "2e", 0.8524, 0.25, 0.9798]], "relaxed_in": "r²SCAN", "starting_structure": "a calculated one from the Alexandria database"}, "values": {"magnetic_order": "antiferromagnetic", "kind_of_order_is_decided_in_this_method": true, "net_moment_μB_per_formula_unit": 0.0, "site_moments_μB": {"Co": [0.96, -0.96], "Ti2": [0.04, -0.04], "Ti4": [0.06, -0.06], "Ti6": [0.05, -0.05]}, "list_of_orders": [{"order": "the ground state's order (spins opposed in none of the Co–Co pairs at 2.99 Å, all at 3.92 Å, all at 6.49 Å and all at 7.04 Å)", "energy_meV_per_magnetic_atom": -19.4}, {"order": "spins opposed in none of the Co–Co pairs at 2.99 Å, all at 3.92 Å, all at 6.49 Å and none at 7.04 Å", "energy_meV_per_magnetic_atom": -15.5}, {"order": "spins opposed in none of the Co–Co pairs at 2.99 Å, all at 3.92 Å, none at 6.49 Å and none at 7.04 Å", "energy_meV_per_magnetic_atom": -14.6}, {"order": "spins opposed in none of the Co–Co pairs at 2.99 Å, all at 3.92 Å, none at 6.49 Å and all at 7.04 Å", "energy_meV_per_magnetic_atom": -9.0}, {"order": "spins opposed in all of the Co–Co pairs at 2.99 Å, half at 3.92 Å, half at 6.49 Å and half at 7.04 Å", "energy_meV_per_magnetic_atom": -0.3}, {"order": "parallel spins", "energy_meV_per_magnetic_atom": 0}]}, "ground_state": {"method": "r²SCAN", "program": "dft", "energy_above_hull_meV_per_atom": 91}, "notes_on_the_results": {"notes": ["By their coarse meshes of k-points, the list's energies can be several meV off.", "Spins are parallel out to 2.99 Å, and opposed in all of the Co–Co pairs at 3.91 Å. The spins form alternating (1 0 −1) layers, 3.6 to 4.0 Å apart.", "This is the lowest state found from 17 collinear starts. The list's distances and energies, per Co, are from rougher runs with fewer k-points, on the structure relaxed from parallel spins. With the two compared states relaxed and with the full k-points, this state lies 21 meV per Co below parallel spins. The list leaves out further states, from −2.1 up."]}}